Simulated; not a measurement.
{"formula": "SnSb4Se7", "space_group": "P-3m1", "property": "infrared spectrum", "method": {"name": "r²SCAN+rVV10, from the harmonic vibrations at Γ and the Born charges, with the response to a field in r²SCAN", "program": "dft", "known_error": "In our tests of r²SCAN on 200 measured infrared and Raman lines of 41 crystals, half of the frequencies were within 1.6% and nine in ten within 7%, soft ones worst, but no intensity was compared with a measurement."}, "notes": ["By symmetry, the optical modes are 5A1g + 5Eg, seen in Raman spectra alone; and 6A2u + 6Eu, seen in infrared spectra alone.", "Only a few kinds of bond are examined in naming a mode's motion, so it may also stretch others.", "The lines are at their harmonic, transverse frequencies. Stability away from Γ wasn't calculated. Intensities are areas, averaged over directions and for a mole of the formula as it's written. A relative one has the largest as 100, and is null where symmetry forbids the line. Brackets give the direction of the field that is absorbed. Only the main shares of the kinetic energy are given.", "The remaining notes are on the crystal's structure and ground state.", "The ground state's two gaps alone don't show whether spin–orbit coupling has inverted the bands."], "caution": "Some of these results are doubtful; see the notes after them.", "values": {"infrared_active_lines": 12, "strongest_line_cm-1": null}, "structure": {"cell": {"a": 4.059, "c": 22.803}, "sites": [["Sn", "1a", 0, 0, 0], ["Sb", "2d", "1/3", "2/3", 0.1619], ["Sb", "2d", "1/3", "2/3", 0.4182], ["Se", "1b", 0, 0, 0.5], ["Se", "2c", 0, 0, 0.2283], ["Se", "2d", "1/3", "2/3", 0.649], ["Se", "2d", "1/3", "2/3", 0.9211]], "relaxed_in": "r²SCAN+rVV10", "starting_structure": "a calculated one from the Alexandria database"}, "ground_state": {"method": "r²SCAN+rVV10", "program": "dft", "energy_above_hull_meV_per_atom": 22, "magnetic_order": "none"}, "notes_on_the_results": {"notes": ["In r²SCAN+rVV10 the least direct gap is only 0.18 eV, under our limit of 0.3 eV, below which the response to a field may not be converged. So the spectrum's numbers are only as calculated, and none but the number of lines counts as a value.", "The Born charges, as means over directions and each element's atoms, are 4.62 for Sn, 6.06 for Sb and −4.12 for Se. A line's dipole needn't follow from the mean Born charges, since their principal values run from 3.25 to 5.31 for Sn, from 2.42 to 8.09 for Sb and from −5.54 to −0.70 for Se.", "The lowest frequency is too near zero to tell whether the crystal would distort, since for such a vibration a real one under 20 cm⁻¹ can't be told from an imaginary one.", "Spin–orbit coupling may invert the bands, and these values, which leave it out, could then be far off.", "The remaining notes are on the crystal's structure and ground state.", "Another structure of this formula, one built by analogy with a form of SnSb₄S₇, in space group P2_1/m, lies 14 meV per atom below the crystal.", "In r²SCAN+rVV10, a gap as narrow as this crystal's is often half the real one, or less."]}, "run_times": {"this_property": ["r²SCAN+rVV10 finite-difference Γ-point phonons with their ground state, 2 runs (12 atoms): 65 s (144 k-points) and 3.2 min (576 k-points) on 16 vCPUs (AMD EPYC).", "r²SCAN DFPT permittivity and Born charges with their ground state (12 atoms, 144 k-points, 441-point k-mesh for the density and further k-points of its own for the field's response): 3.0 min on 16 vCPUs (Intel Xeon).", "Together these used 1.9 vCPU-hours."]}}